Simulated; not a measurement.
{"formula": "Na2B2Se7", "space_group": "C2/c", "property": "effective masses", "method": {"name": "r²SCAN without spin–orbit coupling or phonons, as the bare bands' conductivity masses, averaged over each edge's carriers at 300 K", "program": "The DFT code and BoltzTraP2 26.3.1", "known_error": "In our tests against HSE06 with spin–orbit coupling, r²SCAN's mean masses were 8% off for the electrons of 12 semiconductors and 13% off for the holes of nine, which were mostly too light."}, "notes": ["A carrier's mass is the harmonic mean over directions.", "The distance to the next band is the least at one k-point, among the states within 0.1 eV of the edge.", "Coordinates of k are in the reciprocal axes of the conventional cell.", "The remaining notes are on the crystal's structure and ground state.", "The gap in r²SCAN is typically 20 to 30% too narrow, by our tests."], "structure": {"cell": {"a": 14.981, "b": 6.766, "c": 11.95, "beta": 119.25}, "sites": [["Na", "8f", 0.1081, 0.2193, 0.0402], ["B", "8f", 0.1175, 0.2824, 0.3501], ["Se", "4e", 0, 0.4795, 0.25], ["Se", "8f", 0.0868, 0.003, 0.2753], ["Se", "8f", 0.1227, 0.3172, 0.5224], ["Se", "8f", 0.2378, 0.3886, 0.3323]], "relaxed_in": "r²SCAN", "starting_structure": "a measured one from the Crystallography Open Database"}, "values": {"electron_mass_mₑ": 0.62, "electron_masses_by_direction_mₑ": {"at 13° from the normal to the bc plane": 0.27, "at 13° from c": 1.1, "along b": 4.7}, "electron_density_of_states_mass_mₑ": 1.6, "effective_density_of_conduction_states_at_300_K_per_cm3": 5.2e+19, "conduction_bottom_at": "near k = (0, 0.51, 0)", "distance_to_the_next_conduction_band_eV": 0.26, "hole_mass_mₑ": 1.8, "hole_masses_by_direction_mₑ": {"at 10° from c": 1.2, "along b": 1.7, "at 10° from the normal to the bc plane": 4.9}, "hole_density_of_states_mass_mₑ": 2.3, "effective_density_of_valence_states_at_300_K_per_cm3": 8.9e+19, "valence_top_at": "Γ", "distance_to_the_next_valence_band_eV": 0.09}, "ground_state": {"method": "r²SCAN", "program": "dft", "energy_above_hull_meV_per_atom": 0, "magnetic_order": "none"}, "run_times": {"this_property": ["r²SCAN single point with band energies, 6 runs (22 atoms, 24 k-points): from 12 s (bands at 34 k-points) to 58 s (bands at 320 k-points) on 16 vCPUs (AMD EPYC), summing to 4.1 min.", "r²SCAN single point with band energies (22 atoms, 24 k-points, bands at 1 k-point): 16 s on 4 vCPUs (AMD EPYC).", "BoltzTraP2, band interpolation and Boltzmann transport (22 atoms, 8 bands, 773 irreducible k-points): 28 s on 4 vCPUs (AMD EPYC).", "Together these used 69 vCPU-minutes."]}}